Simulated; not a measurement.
{"formula": "Cu4CdZnSn2S8", "space_group": "P-42m", "property": "point defect", "of": {"defect": "Cd vacancy"}, "method": {"name": "r²SCAN supercell at one k-point, searched from several starting structures in PBEsol, corrected for its size, and set against HSE06's band edges", "program": "VASP 6.6.1, with our DFT code for the band edges and the permittivity, and pydefect 0.10.1 for the correction"}, "notes": ["Charges from +2 to −2 were calculated, in a supercell of 64 atoms whose images lie 11.0 Å apart. There, at one mean-value k-point, away from Γ, VASP relaxed 16 defect structures with PBEsol, and then, with r²SCAN, the best at each charge that the defect held. A relaxation stops, often at its first step in the second functional, once it is predicted to gain under 4 meV more in the first or 8 meV in the second, and that gain is counted. One that runs out of steps may have up to 50 meV left. The size correction (after Kumagai and Oba) uses a static permittivity of 11.0 to 11.5 by axis, from our DFT code's perturbation theory with r²SCAN. That functional gives this crystal a direct gap of only 0.31 eV, so the permittivity is a rough one, from a coarse k-mesh that avoids the points of high symmetry.", "At a charge of 0 or above, the vacancy's holes can bond the anions around it in many ways. So further starting structures brought those anions together, or moved one towards the empty site. The most promising new structures, if any, were also relaxed in r²SCAN, and count where it finds them clearly lower. A still lower one isn't ruled out.", "Only the nearest neighbours are listed, so longer bonds may be left out.", "The remaining notes are on the crystal's structure and ground state.", "r²SCAN puts Cu's and Ag's filled d levels too high, so such a compound's gap is typically 0.6 to 1.1 eV too narrow, and can close."], "caution": "Some of these results are doubtful; see the notes after them.", "values": {"host_band_gap_eV": 1.14, "stable_charges": [-1, -2], "further_charges_may_be_stable": true, "transition_levels": [{"charges": "-1/-2", "above_valence_band_eV": null, "below_conduction_band_eV": null}], "formation_energy_with_fermi_level_at_valence_band_top_eV": {"0": 2.14, "-1": null, "-2": 2.54}, "formation_energy_with_fermi_level_in_mid_gap_eV": 1.4, "growth_for_these_energies": {"favours_the_defect": "most", "chemical_potentials_from_elements_at_0_K_eV": {"Cd": -1.08}, "in_equilibrium_with": ["the phases into which the crystal would decompose, in its place", "solid CdS from the Materials Project", "solid SnS from the Materials Project", "solid Cu₃SnS₄ from Alexandria", "solid Cu₂CdSn₃S₈ from the Materials Project"]}, "opposite_growth": {"chemical_potentials_from_elements_at_0_K_eV": {"Cd": -0.78}, "in_equilibrium_with": ["the phases into which the crystal would decompose, in its place", "elemental Cu", "solid CdS from the Materials Project", "solid SnS from the Materials Project", "solid Cu₃SnS₄ from Alexandria"], "adds_to_formation_energy_eV": 0.29}}, "structure": {"cell": {"a": 5.488, "c": 10.894}, "sites": [["Cu", "4m", 0, 0.5, 0.256], ["Cd", "1a", 0, 0, 0], ["Zn", "1b", 0.5, 0.5, 0.5], ["Sn", "1c", 0, 0, 0.5], ["Sn", "1d", 0.5, 0.5, 0], ["S", "4n", 0.2569, 0.2569, 0.142], ["S", "4n", 0.2558, 0.2558, 0.6303]], "relaxed_in": "r²SCAN", "starting_structure": "a calculated one from the Materials Project"}, "ground_state": {"method": "r²SCAN", "program": "our DFT code", "energy_above_hull_meV_per_atom": 10, "magnetic_order": "none"}, "notes_on_the_results": {"notes": ["Aligned by the mean electrostatic potential, HSE06's valence-band top lies 0.68 eV below r²SCAN's, and its conduction-band bottom 0.12 eV above r²SCAN's, whose gap is 0.33 eV with the supercell's settings. These values leave out spin–orbit coupling, which narrows the ground state's gap by 0.02 eV. Unless it is said below, a deep level stays put while those edges move, so its depth changes by that edge's shift.", "The level (−1/−2) isn't settled: at a charge of −1, no state was found that holds its hole, but with a calculated band mass of 0.61 free-electron masses that would be bound too tightly for a hydrogen-like model. Whatever that state's energy, the charges 0 and −2 cross 0.20 eV above the valence-band top and 0.94 eV below the conduction-band bottom.", "At a charge of −2, its 4 nearest S (at first 2.52 Å away) move about 0.2 Å inwards. At a charge of 0, one S atom nearby moves 1.0 Å towards the site, and then has 1 S at 2.14 Å, 1 Cu at 2.30 Å and 1 Sn at 2.55 Å, while one other S atom moves 1.0 Å towards the site.", "These energies put the crystal 10 meV per atom above its competing phases of other formulas, which is within the functional's error, so it is taken as level with them, which narrows the chemical potentials' range or fixes them.", "These further numbers aren't settled. With a calculated band mass of 0.61 free-electron masses, a hydrogen-like model would bind the hole at a charge of −1 by roughly 0.26 eV, though it doesn't hold for so tight an orbit.", "Whether a charge more positive than −1 is stable isn't known, since that turns on an energy that this method can't give.", "These numbers aren't settled, and are only for information. With the Fermi level at the valence-band top, the formation energy came out at 2.29 eV or less at a charge of −1. A bound isn't a run's energy, but that of the next charge with a weakly bound carrier added."], "on_the_method": {"known_error": "This sort of defect wasn't checked systematically, but donors' levels deeper than 0.1 eV were 0.4 eV from measured ones on average, and anion vacancies' 0.6 eV; formation energies were 0.5 eV off for Schottky and Frenkel pairs, nearly all in halides, and a like calculation of neutral oxygen vacancies was 0.8 eV off."}}, "run_times": {"this_property": ["Our DFT code, r²SCAN single point (16 atoms, 36 k-points): 11 s on 4 vCPUs (Intel Xeon).", "Our DFT code, HSE06 single point with band energies (16 atoms, 75 k-points, bands at 4 k-points): 4.2 min on 16 vCPUs (Intel Xeon).", "Our DFT code, r²SCAN single point with band energies (16 atoms, 64 k-points, bands at 4 k-points): 12 s on 4 vCPUs (Intel Xeon).", "Our DFT code, r²SCAN DFPT permittivity and Born charges with their ground state (16 atoms, 32 k-points): 3.0 min on 16 vCPUs (Intel Xeon).", "Our DFT code, r²SCAN DFPT Γ-point phonons with their ground state (16 atoms, 32 k-points): 17 min on 16 vCPUs (Intel Xeon).", "pydefect, finite-size charge corrections, 11 runs: 2 to 3 s each on 4 vCPUs, summing to 29 s.", "Its runs, timed or not, include those on the perfect crystal, and any on an element, but not those behind its hull of competing phases."]}}